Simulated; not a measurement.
{"formula": "PdGe2Te4", "space_group": "R-3m", "property": "one free layer's structure and bands, and the energy to peel it off the crystal", "method": {"name": "r²SCAN+rVV10", "program": "dft", "known_error": "In our tests its exfoliation energies lay within the wide scatter of measurements for three crystals and 35% under the one measurement for a fourth, and of gapless layers only graphene has been compared, whose work function it put 0.3 eV too low."}, "notes": ["The layer's values leave out spin–orbit coupling.", "The shortest contact between the crystal's layers is Te–Te.", "The layer was relaxed with about 14 Å of vacuum between its images, keeping its symmetry, and wasn't tested for distortions or unstable vibrations. Its cell is converged to about 0.3% by its stress, with any steps made between relaxations in fixed cells.", "The space group and the ground state are the bulk crystal's, as are the sizes of the errors in the later notes, though their warnings about the method hold for the layer too."], "values": {"exfoliation_energy_meV_per_Å2": 21.3, "exfoliation_energy_meV_per_atom": 43, "layer_band_gap_eV": 0.0, "layer_work_function_eV": 4.53, "layer_magnetic_order": "none", "layer_thickness_between_outermost_nuclei_Å": 9.88, "layer_strain_when_freed_percent": 0.0, "layer_spacing_in_the_crystal_Å": 13.18, "shortest_contact_between_layers_Å": 4.04}, "structure": {"free_layer": {"layer_group_in_its_standard_setting": "p-3m1", "cell": {"a": 4.035, "b": 4.035, "gamma": 120.0}, "columns": ["element", "x", "y", "height_Å"], "atoms": [["Pd", 0.0, 0.0, 0.0], ["Ge", 0.3333, 0.6667, -3.476], ["Ge", 0.6667, 0.3333, 3.476], ["Te", 0.0, 0.0, -4.94], ["Te", 0.6667, 0.3333, -1.389], ["Te", 0.3333, 0.6667, 1.389], ["Te", 0.0, 0.0, 4.94]], "relaxed_in": "r²SCAN+rVV10"}, "bulk_crystal": {"cell": {"a": 4.035, "c": 39.553}, "sites": [["Pd", "3a", 0, 0, 0], ["Ge", "6c", 0, 0, 0.2456], ["Te", "6c", 0, 0, 0.125], ["Te", "6c", 0, 0, 0.3686]], "relaxed_in": "r²SCAN+rVV10", "starting_structure": "a guess, made by putting other elements into another crystal's structure, and relaxing or resizing it with learned potentials"}}, "ground_state": {"method": "r²SCAN+rVV10", "program": "dft", "energy_above_hull_meV_per_atom": 10, "magnetic_order": "none"}, "run_times": {"this_property": ["r²SCAN+rVV10 single point, 6 runs (7 atoms): from 9 s (196 k-points, spin-polarised, cell with vacuum) to 26 s (980 k-points) on 16 vCPUs (AMD EPYC), summing to 1.7 min.", "r²SCAN+rVV10 single point, 2 runs (7 atoms, 196 k-points, cell with vacuum): 10 to 18 s each on 4 vCPUs (AMD EPYC).", "r²SCAN+rVV10 relaxation in a fixed cell, 2 runs (7 atoms, 196 k-points, cell with vacuum, 4 steps): 8 to 9 s each on 16 vCPUs (AMD EPYC).", "r²SCAN+rVV10 single point with band energies (7 atoms, 196 k-points, bands at 104 k-points, cell with vacuum): 17 s on 16 vCPUs (AMD EPYC).", "Together these used 38 vCPU-minutes."]}}